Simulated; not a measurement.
{"formula": "La2CuBi4", "space_group": "P-4m2", "property": "electric field gradients and quadrupole couplings", "method": {"name": "r²SCAN+rVV10", "program": "dft", "known_error": "In our tests on 74 crystals, 83 quadrupole couplings of various elements lay typically 10% from the measured ones, and within 25% four times in five, though small ones can be far off."}, "notes": ["The gradients are for atoms at rest. Vzz is the tensor's principal value of largest size. A coupling is the size of eQVzz/h, for the isotope's tabulated quadrupole moment Q (Stone, IAEA, INDC(NDS)-0833, 2021, and for Bi arXiv:2503.19488). A site's number counts its element's sites in the structure's order. The gradients are calculated with harder PAW data than usual, which can change the gradients at elements other than Bi by about a tenth.", "Spin–orbit coupling is left out, which can move the gradients at and beside Bi. In our tests it moved some heavy elements' by next to nothing, and Bi's in Bi₂Se₃ by over half."], "caution": "Some of these results are doubtful; see the notes after them.", "values": {"sites": {"La": {"Vzz_1e21_V_per_m2": -1.22, "asymmetry": 0.34, "isotope": "139La", "quadrupole_coupling_size_MHz": 6.09, "highest_NQR_line_MHz": 1.29}, "Cu": {"Vzz_1e21_V_per_m2": 0.99, "asymmetry": 0.0, "isotope": "63Cu", "quadrupole_coupling_size_MHz": 5.26, "highest_NQR_line_MHz": 2.63}, "Bi1": {"Vzz_1e21_V_per_m2": -86.9, "asymmetry": 0.0, "Vzz_axis": "along c", "isotope": "209Bi", "quadrupole_coupling_size_MHz": 887, "highest_NQR_line_MHz": 148}, "Bi2": {"Vzz_1e21_V_per_m2": -83.7, "asymmetry": 0.0, "Vzz_axis": "along c", "isotope": "209Bi", "quadrupole_coupling_size_MHz": 854, "highest_NQR_line_MHz": 142}, "Bi3": {"Vzz_1e21_V_per_m2": 36.6, "asymmetry": 0.86, "Vzz_axis": "along c", "isotope": "209Bi", "quadrupole_coupling_size_MHz": 374, "highest_NQR_line_MHz": 58.4}}}, "structure": {"cell": {"a": 4.572, "c": 9.888}, "sites": [["La", "2g", 0, 0.5, 0.2305], ["Cu", "1a", 0, 0, 0], ["Bi", "1c", 0.5, 0.5, 0.5], ["Bi", "1d", 0, 0, 0.5], ["Bi", "2g", 0, 0.5, 0.8606]], "relaxed_in": "r²SCAN+rVV10", "starting_structure": "a calculated one, made by putting other elements into a structure from the Materials Project or the Crystallography Open Database and relaxing it with the learned potential PET-OMat"}, "ground_state": {"method": "r²SCAN+rVV10", "program": "dft", "energy_above_hull_meV_per_atom": 10, "magnetic_order": "none"}, "notes_on_the_results": {"notes": ["By Löwdin's projections, Bi1's p orbital along the axis of Vzz holds 1.35 electrons, and the two across it 0.98 each on average; Bi2's p orbital along the axis of Vzz holds 1.35 electrons, and the two across it 0.98 each on average; Bi3's p orbital along the axis of Vzz holds 1.16 electrons, and the two across it 1.27 each on average. These counts move charge from anions to cations, so they compare only between sites with like neighbours, and to about 0.03 electron. In our tests such counts followed large changes of a gradient, but not always those of about 10%.", "At La and Cu, a coarser mesh of k-points may change the gradient by up to a quarter, or by 0.04 × 10²¹ V/m² where it is small.", "Where the asymmetry is near 1, Vzz's sign and axis say little."]}, "run_times": {"this_property": ["r²SCAN+rVV10 single point with electric field gradients, 2 runs (7 atoms, 800 eV cutoff): 44 s (968 k-points) and 72 s (1,960 k-points) on 16 vCPUs (AMD EPYC).", "r²SCAN+rVV10 single point (7 atoms, 432 k-points): 36 s on 4 vCPUs (AMD EPYC).", "Together these used 33 vCPU-minutes."]}}